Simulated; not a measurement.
{"material": "GaN with Mg on 8.33% of the cation sites and Ta on 4.17% of the cation sites, stress-free", "series": ["GaN with 4 Mg on cation sites and 2 X on cation sites, in a cell of 48 formula units, stress-free: the element X changes", "GaN with 2n Mg on cation sites and n Ta on cation sites, in a cell of 48 formula units, stress-free: the number n changes", "GaN with 4 X on cation sites and 2 Ta on cation sites, in a cell of 48 formula units, stress-free: the element X changes"], "method": "Plane-wave PAW DFT in our DFT code, with static nuclei, in a neutral periodic cell of 48 formula units, Ga42Mg4Ta2N48. Structures were searched with the learned potential PET-MAD, which also proposed the steps, and relaxed on r²SCAN+rVV10's forces at the k-point (¼, ¼, ¼). Values in r²SCAN, PBEsol and LDA are each relaxed again in that functional, on its own lattice, and HSE06's are single points on the r²SCAN+rVV10 structures. Energies, gaps and charges are taken on four k-points that include Γ, after a search for lower electronic states, which also tries spin in the main method, and in the others if the gap is narrow. A gap is between the last filled and the first empty level there, a defect's included. The smooth cutoff is centred at 570 eV, or 510 eV in HSE06. The cell's size and c/a are free, and it keeps its hexagonal or cubic shape. The cations are in one fixed quasi-random arrangement. Coordinations are Hoppe's effective ones, with their weighted bond lengths. The layered structure is the wurtzite's own cell, relaxed with each column's mean buckling held at zero, so it needn't be a minimum. Rock salt and zinc blende have a quasi-random arrangement of their own. Two cells' levels are lined up by the mean electrostatic potential at their N atoms. There is no vibrational, surface or interface energy.", "known_errors": ["The checks against measurements give mean differences, for r²SCAN+rVV10 unless another method is named. Our marks were set beforehand. A value's is in brackets, and changes between compositions or stresses have to be within 50% of their size, with 80% going the right way.", "The lattice constant a, against AlScN and GaScN films: 0.8% off on 13 values (mark 1%); the changes are 31% off; 9 of 9 go the right way. This met our marks.", "The ratio c/a, against AlScN, AlBN, GaScN and ZnMgO films: 0.9% off on 20 values (mark 1.5%); the changes are 33% off; 12 of 12 go the right way. This met our marks.", "The HSE06 gap, against AlScN, AlBN, AlYN and ZnMgO films: 12% off on 13 values (mark 10%); the changes are 39% off; 7 of 8 go the right way. This missed our marks.", "The dopant's share past which rock salt is lower than wurtzite, against where it first appears in films: 33% off on 4 values (mark 25%). This missed our marks. It's 49% against 35 to 40% in AlScN, 37% against 58% in ZnMgO, and 19% against 30% in AlCrN.", "Other dopants weren't checked, nor the effects of vacancies or strain.", "VASP's r²SCAN+rVV10 differs by 1% on 7 energies (of 339 meV per formula unit on average).", "In undoped crystals, on 33 energies (of 350 meV per formula unit on average), the differences from the RPA are 3% for r²SCAN+rVV10, 5% for r²SCAN, 9% for PBEsol, 6% for LDA and 4% for HSE06.", "A doped cell's stress-free phases are searched twice, the second time harder. So a lower form may remain.", "Another quasi-random arrangement of the dopants changed 36 energies between phases by 5% on average, and 27 meV per formula unit at most."], "energy_over_the_wurtzite_phase_meV_per_formula_unit": {"layered hexagonal (held flat)": {"r²SCAN+rVV10": 391.1, "r²SCAN": 398.4, "PBEsol": 371.0, "LDA": 384.0, "HSE06": 393.4, "methods_agree_on_the_sign": "yes"}, "rock salt": {"r²SCAN+rVV10": 712.8, "r²SCAN": 767.7, "PBEsol": 681.6, "LDA": 693.3, "HSE06": 772.9, "methods_agree_on_the_sign": "yes"}, "zinc blende": {"r²SCAN+rVV10": 53.8, "r²SCAN": 53.9, "PBEsol": 49.8, "LDA": 50.4, "HSE06": 59.9, "methods_agree_on_the_sign": "yes"}}, "lowest_of_these": {"r²SCAN+rVV10": "wurtzite", "r²SCAN": "wurtzite", "PBEsol": "wurtzite", "LDA": "wurtzite", "HSE06": "wurtzite"}, "changes": {"from": "GaN, stress-free", "the layered hexagonal (held flat) phase's energy over the wurtzite phase's, in meV per formula unit": {"r²SCAN+rVV10": -99.1, "r²SCAN": -97.0, "PBEsol": -97.1, "LDA": -103.0, "HSE06": -96.3, "methods_agree_on_the_sign": "yes"}, "the rock salt phase's energy over the wurtzite phase's, in meV per formula unit": {"r²SCAN+rVV10": -178.5, "r²SCAN": -179.4, "PBEsol": -178.9, "LDA": -187.3, "HSE06": -182.2, "methods_agree_on_the_sign": "yes"}, "the zinc blende phase's energy over the wurtzite phase's, in meV per formula unit": {"r²SCAN+rVV10": 40.1, "r²SCAN": 39.9, "PBEsol": 38.2, "LDA": 39.6, "HSE06": 41.0, "methods_agree_on_the_sign": "yes"}, "the wurtzite phase's gap, in eV": {"r²SCAN+rVV10": -0.07, "r²SCAN": -0.07, "PBEsol": -0.07, "LDA": -0.1, "HSE06": -0.09, "methods_agree_on_the_sign": "yes"}, "the wurtzite phase's last filled and first empty levels, in eV": {"HSE06": [0.03, -0.07]}}, "phases": {"wurtzite": {"search": "PET-MAD relaxed 51 starts, of which 51 kept this phase, and r²SCAN+rVV10 refined 2.", "r²SCAN+rVV10": {"a_A": 3.203, "c_A": 5.191, "c_over_a": 1.621, "mean_u": 0.3778, "least_and_most_buckling_of_a_column_A": [0.58, 0.66], "volume_per_cation_site_A3": 23.06, "by_element": {"Ga": {"coordination": 4.0, "bond_A": 1.946, "bader_charge_e": 1.66}, "Mg": {"coordination": 4.0, "bond_A": 2.043, "bader_charge_e": 1.7}, "Ta": {"coordination": 3.9, "bond_A": 1.942, "bader_charge_e": 2.5}, "N": {"coordination": 4.0, "bond_A": 1.954, "bader_charge_e": -1.7}}}, "r²SCAN": {"a_A": 3.211, "c_A": 5.202}, "PBEsol": {"a_A": 3.209, "c_A": 5.202}, "LDA": {"a_A": 3.179, "c_A": 5.157}, "gap_eV": {"r²SCAN+rVV10": 2.3, "r²SCAN": 2.29, "PBEsol": 1.82, "LDA": 2.03, "HSE06": 3.17}}, "layered hexagonal (held flat)": {"r²SCAN+rVV10": {"a_A": 3.335, "c_A": 4.659, "c_over_a": 1.397, "mean_u": 0.5, "least_and_most_buckling_of_a_column_A": [0.0, 0.0], "volume_per_cation_site_A3": 22.44, "by_element": {"Ga": {"coordination": 3.6, "bond_A": 1.949, "bader_charge_e": 1.7}, "Mg": {"coordination": 4.2, "bond_A": 2.083, "bader_charge_e": 1.71}, "Ta": {"coordination": 4.2, "bond_A": 1.982, "bader_charge_e": 2.55}, "N": {"coordination": 3.7, "bond_A": 1.959, "bader_charge_e": -1.74}}}, "r²SCAN": {"a_A": 3.336, "c_A": 4.699}, "PBEsol": {"a_A": 3.341, "c_A": 4.676}, "LDA": {"a_A": 3.312, "c_A": 4.627}, "gap_eV": {"r²SCAN+rVV10": 1.85, "r²SCAN": 1.82, "PBEsol": 1.36, "LDA": 1.61, "HSE06": 2.66}, "last_filled_and_first_empty_levels'_shifts_from_the_wurtzite_phase_eV": {"HSE06": [0.52, 0.02]}}, "rock salt": {"search": "PET-MAD relaxed 51 starts, of which 51 kept this phase, and r²SCAN+rVV10 refined 2.", "r²SCAN+rVV10": {"a_A": 4.234, "volume_per_cation_site_A3": 18.98, "by_element": {"Ga": {"coordination": 5.9, "bond_A": 2.106, "bader_charge_e": 1.75}, "Ta": {"coordination": 5.8, "bond_A": 2.087, "bader_charge_e": 2.68}, "Mg": {"coordination": 6.0, "bond_A": 2.185, "bader_charge_e": 1.72}, "N": {"coordination": 5.9, "bond_A": 2.111, "bader_charge_e": -1.79}}}, "r²SCAN": {"a_A": 4.243}, "PBEsol": {"a_A": 4.245}, "LDA": {"a_A": 4.206}, "gap_eV": {"r²SCAN+rVV10": 1.6, "r²SCAN": 1.58, "PBEsol": 1.01, "LDA": 1.06, "HSE06": 2.35}, "last_filled_and_first_empty_levels'_shifts_from_the_wurtzite_phase_eV": {"HSE06": [0.11, -0.71]}}, "zinc blende": {"search": "PET-MAD relaxed 51 starts, of which 51 kept this phase, and r²SCAN+rVV10 refined 2.", "r²SCAN+rVV10": {"a_A": 4.522, "volume_per_cation_site_A3": 23.12, "by_element": {"Ga": {"coordination": 3.9, "bond_A": 1.946, "bader_charge_e": 1.64}, "Ta": {"coordination": 4.0, "bond_A": 1.944, "bader_charge_e": 2.5}, "Mg": {"coordination": 4.0, "bond_A": 2.039, "bader_charge_e": 1.69}, "N": {"coordination": 3.9, "bond_A": 1.953, "bader_charge_e": -1.68}}}, "r²SCAN": {"a_A": 4.532}, "PBEsol": {"a_A": 4.531}, "LDA": {"a_A": 4.489}, "gap_eV": {"r²SCAN+rVV10": 1.69, "r²SCAN": 1.69, "PBEsol": 1.23, "LDA": 1.42, "HSE06": 2.54}, "last_filled_and_first_empty_levels'_shifts_from_the_wurtzite_phase_eV": {"HSE06": [0.37, -0.26]}}}, "r²SCAN+rVV10_structure_of_the_wurtzite_phase": {"cell_A": [[9.61, 0.0, 0.0], [0.0, 11.097, 0.0], [0.0, 0.0, 10.382]], "fractional_positions": {"Ga": "0.0000 0.0020 0.0006; 0.1664 0.2488 0.0001; 0.9992 0.1667 0.2500; 0.1626 0.4151 0.2523; 0.0007 0.0007 0.4991; 0.1668 0.2508 0.4972; 0.9999 0.1676 0.7489; 0.1623 0.4130 0.7518; 0.0008 0.4991 0.0016; 0.1618 0.7529 0.0031; 0.0067 0.6628 0.2516; 0.1665 0.9182 0.2525; 0.9982 0.4958 0.5006; 0.1641 0.7531 0.4934; 0.9956 0.6634 0.7498; 0.1657 0.9231 0.7522; 0.3328 0.0019 0.0004; 0.5005 0.2497 0.0003; 0.3322 0.1691 0.2517; 0.4975 0.4113 0.2548; 0.5000 0.2477 0.4990; 0.3347 0.1652 0.7490; 0.3339 0.4931 0.0056; 0.5021 0.7534 0.9975; 0.3278 0.6646 0.2539; 0.4991 0.9236 0.2531; 0.4978 0.7554 0.4956; 0.5005 0.9240 0.7509; 0.6676 0.0017 0.0002; 0.8332 0.2475 0.0005; 0.6686 0.1662 0.2503; 0.6681 0.0005 0.4997; 0.8336 0.2501 0.4995; 0.6654 0.1666 0.7483; 0.8329 0.4156 0.7494; 0.6650 0.4967 0.9950; 0.8360 0.7519 0.9949; 0.8354 0.9230 0.2519; 0.6697 0.4917 0.5046; 0.8386 0.7527 0.5011; 0.6733 0.6646 0.7495; 0.8345 0.9188 0.7502", "Mg": "0.3327 0.0024 0.4989; 0.5011 0.4123 0.7488; 0.3321 0.4972 0.4946; 0.8371 0.4120 0.2498", "Ta": "0.3320 0.6686 0.7481; 0.6669 0.6677 0.2480", "N": "0.0013 0.9989 0.1876; 0.1654 0.2495 0.1869; 0.9990 0.1652 0.4386; 0.1573 0.4138 0.4367; 0.9996 0.0004 0.6886; 0.1670 0.2495 0.6883; 0.0006 0.1663 0.9369; 0.1667 0.4161 0.9395; 0.0064 0.5044 0.1851; 0.1678 0.7513 0.1886; 0.9989 0.6648 0.4395; 0.1585 0.9147 0.4367; 0.0004 0.4995 0.6910; 0.1630 0.7514 0.6893; 0.0003 0.6671 0.9376; 0.1657 0.9165 0.9405; 0.3329 0.0004 0.1889; 0.5014 0.2481 0.1883; 0.3325 0.1746 0.4349; 0.5089 0.4133 0.4387; 0.3323 0.9976 0.6965; 0.4998 0.2407 0.6852; 0.3332 0.1670 0.9394; 0.4990 0.4162 0.9461; 0.3334 0.4995 0.1931; 0.4979 0.7506 0.1877; 0.3332 0.6746 0.4395; 0.5090 0.9154 0.4366; 0.3237 0.5077 0.6960; 0.5034 0.7504 0.6881; 0.3326 0.6666 0.9385; 0.5005 0.9170 0.9399; 0.6668 0.9977 0.1876; 0.8333 0.2405 0.1848; 0.6688 0.1645 0.4380; 0.8337 0.4155 0.4453; 0.6688 0.9982 0.6889; 0.8332 0.2490 0.6896; 0.6661 0.1658 0.9371; 0.8336 0.4161 0.9400; 0.6597 0.5064 0.1870; 0.8356 0.7506 0.1877; 0.6680 0.6659 0.4359; 0.8339 0.9161 0.4386; 0.6731 0.5044 0.6895; 0.8349 0.7521 0.6885; 0.6673 0.6678 0.9401; 0.8339 0.9173 0.9389"}}, "run_times": ["one phase's search with PET-MAD, and its r²SCAN+rVV10 relaxations in our DFT code, 6 runs (96 atoms): 86 to 167 s each on 8 vCPUs (AMD EPYC 9755, Intel Xeon).", "one route's r²SCAN+rVV10 relaxations and elastic bands in our DFT code, with starts and steps from PET-MAD (96 atoms): 718 s on 8 vCPUs (AMD EPYC 9755).", "r²SCAN+rVV10 single points in our DFT code, with a search for lower electronic states and Bader charges (96 atoms): 862 s on 8 vCPUs (AMD EPYC 9755).", "the phases, bands and saddle relaxed again in r²SCAN, in our DFT code, with steps from PET-MAD (96 atoms): 723 s on 8 vCPUs (AMD EPYC 9755).", "r²SCAN single points in our DFT code, with a search for lower electronic states (96 atoms): 448 s on 8 vCPUs (AMD EPYC 9755).", "the phases, bands and saddle relaxed again in PBEsol, in our DFT code, with steps from PET-MAD (96 atoms): 387 s on 8 vCPUs (AMD EPYC 9755).", "PBEsol single points in our DFT code, with a search for lower electronic states (96 atoms): 103 s on 8 vCPUs (AMD EPYC 9755).", "the phases, bands and saddle relaxed again in LDA, in our DFT code, with steps from PET-MAD (96 atoms): 438 s on 8 vCPUs (AMD EPYC 9755).", "LDA single points in our DFT code, with a search for lower electronic states (96 atoms): 91 s on 8 vCPUs (AMD EPYC 9755).", "HSE06 single points in our DFT code, with a search for lower electronic states (96 atoms): 46 s on one H100."]}